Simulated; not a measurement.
{"formula": "BaMgF4", "space_group": "Cmc2_1", "property": "point defect", "of": {"defect": "Ba on Mg's site"}, "method": {"name": "r²SCAN supercell at one k-point, searched from several starting structures in PBEsol, corrected for its size, and set against HSE06's band edges", "program": "VASP 6.6.1, with our DFT code for the band edges and the permittivity, and pydefect 0.10.1 for the correction", "known_error": "This sort of defect wasn't checked systematically, but donors' levels deeper than 0.1 eV were 0.4 eV from measured ones on average, and anion vacancies' 0.6 eV; formation energies were 0.5 eV off for Schottky and Frenkel pairs, nearly all in halides, and a like calculation of neutral oxygen vacancies was 0.8 eV off."}, "notes": ["Charges from +2 to −2 were calculated, in a supercell of 48 atoms whose images lie 9.5 Å apart. There, at one mean-value k-point, away from Γ, VASP relaxed 20 defect structures with PBEsol, and then, with r²SCAN, the best at each charge that the defect held. A relaxation stops, often at its first step in the second functional, once it is predicted to gain under 4 meV more in the first or 8 meV in the second, and that gain is counted. One that runs out of steps may have up to 50 meV left. The size correction (after Kumagai and Oba) uses a static permittivity of 8.0 to 15.4 by axis.", "An electron that might trap itself beside it wasn't sought. Only the nearest neighbours are listed, so longer bonds may be left out.", "The remaining notes are on the crystal's structure and ground state.", "The gap of a halide in r²SCAN is typically 25 to 35% too narrow, by our tests."], "caution": "Some of these results are doubtful; see the notes after them.", "values": {"stable_charges": null, "transition_levels": null, "formation_energy_with_fermi_level_at_valence_band_top_eV": null, "formation_energy_with_fermi_level_in_mid_gap_eV": null}, "structure": {"cell": {"a": 4.124, "b": 14.477, "c": 5.819}, "sites": [["Ba", "4a", 0, 0.148, 0], ["Mg", "4a", 0, 0.4141, 0.0366], ["F", "4a", 0, 0.079, 0.5453], ["F", "4a", 0, 0.3039, 0.2337], ["F", "4a", 0, 0.333, 0.772], ["F", "4a", 0, 0.4753, 0.3462]], "relaxed_in": "r²SCAN", "starting_structure": "a measured one from the Crystallography Open Database"}, "ground_state": {"method": "r²SCAN", "program": "our DFT code", "energy_above_hull_meV_per_atom": 4, "magnetic_order": "none"}, "notes_on_the_results": {"notes": ["The band edges are HSE06's, by our DFT code, 9.3 eV apart. Aligned by the mean electrostatic potential, HSE06's valence-band top lies 1.07 eV below r²SCAN's, and its conduction-band bottom 0.29 eV above r²SCAN's, whose gap is 7.95 eV with the supercell's settings. Unless it is said below, a deep level stays put while those edges move, so its depth changes by that edge's shift.", "The defect's levels aren't settled, since at a charge of 0 and −2 the whole cell rearranged. Started from the same rearrangement, the perfect supercell gains nothing that matters in PBEsol, so the rearrangement is the defect's own, and reaches too far for this cell.", "The study goes on without counting those runs of the defect, so none of the numbers below is settled. As the Fermi level rises through the gap, the defect's charge goes from +1 to 0, then −1. (+1/0) lies 2.82 eV above the valence-band top and 6.50 eV below the conduction-band bottom: its hole traps itself on a pair of F that were 2.74 Å apart. That comes from the closed shell's own orbital, counted from the band edge, which avoids the self-interaction that spreads such a carrier. This level moves with that edge, so HSE06's shift is no part of its depth. This study doesn't try the perfect crystal, which may trap a hole as deeply by itself. (0/−1) lies 8.95 eV above the valence-band top and 0.36 eV below the conduction-band bottom.", "At a charge of 0, it has 6 F at 2.43 to 2.56 Å, where Mg had 6 F at 1.94 to 2.07 Å, and lies 0.3 Å off the site, and 2 F atoms have moved 0.6 to 0.8 Å away from the defect's site. At a charge of −1, with one unpaired electron and 73% of the atoms' spin on two Ba, it has 6 F at 2.45 to 2.60 Å, where Mg had 6 F at 1.94 to 2.07 Å, and lies 0.4 Å off the site, and 2 F atoms have moved 0.9 Å off their sites. At a charge of +1 the defect has the trapped hole. It is shared by two F, which close from 2.74 to 1.93 Å and hold 52% and 43% of its orbital.", "Formation energy, not settled: 2.97 eV with the Fermi level in mid-gap (0.15 eV at the valence-band top and 2.61 eV at the conduction-band bottom), under the conditions of growth that favour the defect most, with chemical potentials, counted from the elements at 0 K, of −10.37 eV for Ba and −9.39 eV for Mg, in equilibrium with solid BaF₂ from the Materials Project and solid Ba₂Mg₃F₁₀ from the Materials Project. These energies put the crystal 4 meV per atom above its competing phases of other formulas, which is within the functional's error, so it is taken as level with them, which narrows the chemical potentials' range or fixes them.", "At a charge of +1 the defect can capture an electron from the conduction-band bottom, which frees 6.50 eV. Its luminescence isn't settled, since its levels aren't, so these numbers are only for information. The atoms then move, by 6.9 amu^½ Å in mass-weighted distance, and give 2.72 eV to phonons, so the emission peaks at 3.78 eV. Of that relaxation, 0.79 eV is the correction for the cell's size, mostly for the ions' polarisation beyond it. The motion and its forces are only those within the cell. By the forces that set off that motion, the phonons' mean energy is 59 meV, and so the Huang–Rhys factor is 46. That makes the band 0.95 eV wide at half its height in the cold, and 1.05 eV at 300 K. The two states' parabolas cross 1.3 eV up, which is the classical barrier to capture without light. Any error in HSE06's gap passes into these energies.", "At a charge of +2, 0 and −2 at least one starting structure didn't settle, or rearranged the whole cell, and is left out.", "These further numbers aren't settled. States at a charge of 0 and −2 aren't counted, since the whole cell rearranged. If they are counted, then by r²SCAN's own states, at +2, +1, 0, −1 and −2, without the trapped one, (+1/0) lies 1.57 eV above the valence-band top, and (0/−2) lies 0.23 eV below the conduction-band bottom. The formation energy in mid-gap is then 2.72 eV, under the conditions of growth that favour the defect most."]}, "run_times": {"this_property": ["Our DFT code, r²SCAN single point (12 atoms, 48 k-points): 9 s on 4 vCPUs (AMD EPYC).", "Our DFT code, HSE06 single point with band energies (12 atoms, 36 k-points, bands at 3 k-points): 46 s on 16 vCPUs (AMD EPYC).", "Our DFT code, r²SCAN single point with band energies (12 atoms, 135 k-points, bands at 4 k-points): 18 s on 4 vCPUs (AMD EPYC).", "Our DFT code, r²SCAN DFPT Γ-point phonons, permittivity and Born charges with their ground state (12 atoms, 48 k-points, further k-points of its own for the field's response): 18 s on 16 vCPUs (AMD EPYC).", "pydefect, finite-size charge corrections, 28 runs: 2 to 3 s each on 4 vCPUs (AMD EPYC), summing to 71 s.", "Its runs, timed or not, include those on the perfect crystal, and any on an element, but not those behind its hull of competing phases."]}}